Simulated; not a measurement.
{"material": "amorphous B₀.₉Ti₀.₁O₁.₅₅ on monolayer MoS₂", "family": "amorphous insulators on monolayer channels", "design": {"channel": "MoS2", "host": "B", "guest": "Ti", "share": 0.1, "nitrogen": 0}, "what": "one periodic stack of amorphous B₀.₉Ti₀.₁O₁.₅₅ and monolayer MoS₂, with two interfaces", "formula": "Mo12Ti5B50H8O89S24", "method": "A stack is periodic, with one perfect trigonal prismatic sheet of 12 formula units between the two faces of a film of the insulator. The film was melted and quenched alone by the learned potential PET-MAD, with every mass set to 25 u, and four hydrogens on each face, which extra anions balance (two H₂O in an oxide). Restraints kept it within 21 Å, the anions apart, and each hydrogen on an anion near its face. That potential, with D3's dispersion, laid the sheet on the film and set the stack's height. Then r²SCAN+rVV10 relaxed its atoms for up to about eight steps at Γ, and r²SCAN at one other k-point lined up the sheet and the film's middle by the potentials at their atoms. The insulator's edges are medians over 6 cells of the glass alone, which PET-MAD quenched and r²SCAN relaxed. They are from PBE0 with 1/ε∞ of exact exchange, in one snapshot of PET-MAD's zero-point and 300 K vibrations. The sheet is cut from the 2H crystal, as r²SCAN+rVV10 relaxes that. Its edges are the free sheet's in HSE06, each moved as spin–orbit coupling moves r²SCAN's. The code is our DFT code, but for the crystal, the spin–orbit shifts and the glass's ε∞, which are VASP's.", "check_against_measurements": {"summary": "This method failed its check, against 20 barriers for holes by photoemission on MoS₂ and WS₂ of one or more layers. A change of insulator was 1.31 eV off (root mean square), where 0.5 was allowed and predicting no change gives 1.28. The values were 1.0 eV off, and the worst, one each of TiO₂ and ZnO, 2.5 eV. Three changes of channel on silica were 0.95 eV off, against 0.57. Six conduction edges by internal photoemission were from 0.4 eV too low to 1.4 eV too high. These figures are from before hydrogen was tethered to the anions in the melt. The channel's gap, which the barrier for electrons subtracts, is unchecked, as are the density, the permittivity and the bonds.", "properties": {}}, "caveats": ["The barriers rest on the dipoles of the film's faces, which the potential and the assumed amount of hydrogen set, and the standard errors leave that out. The potential feels no long-range field, and nothing keeps a film unpolarised. So a stack's barriers are for the film's middle, between faces whose own can differ by 2 eV. An insulator that is grown on a sheet may meet it quite differently, and its screening of the sheet's gap isn't included.", "A stack has a gap if r²SCAN gives it over 0.3 eV at its one k-point. The others are averaged in, and the mean is unsound if they are the majority.", "By our own rule, a cell is partly crystallised if its cations' strongest Bragg peak is over half a perfect crystal's. Glassy ones have 0.15 to 0.4 of it, and some lie between.", "The hybrid's gaps of these glasses can miss those of real films by about 2 eV either way. Silica's is 9.9 eV against a measured 8.9 (Afanas'ev and Stesmans, 2000).", "The quick quench leaves defects in some films, such as molecules of water, or silicon with under four anions."], "this_stack": {"electron_barrier_ev": 2.247, "hole_barrier_ev": 4.339, "r2scan_gap_at_one_k_point_ev": 2.102}, "mean_of_all_stacks": {"electron_barrier_ev": 2.406, "hole_barrier_ev": 4.178, "percent_with_a_gap": 93.75}, "partly_crystallised": false, "strongest_bragg_peak_of_the_cations": 0.168, "closest_pair_across_without_hydrogen": {"atoms": "S–B", "angstrom": 2.17}, "hydrogens_on_no_anion": 0, "oxygens_with_two_or_more_hydrogens": 2, "quench_ps": 14.7, "structure_from_learned_potential": {"lattice_angstrom": [[11.0, 0.0, 0.0], [-5.5, 9.526, 0.0], [0.0, 0.0, 28.724]], "sites_fractional": [["Mo", 0.1622, 0.6666, 0.056], ["S", 0.8294, 0.3355, 0.003], ["S", 0.8311, 0.3354, 0.1106], ["Mo", 0.331, 0.0013, 0.0572], ["S", 0.9959, 0.6678, 0.0022], ["S", 0.9971, 0.6681, 0.1106], ["Mo", 0.1648, 0.1678, 0.0567], ["S", 0.8301, 0.8333, 0.0025], ["S", 0.8302, 0.8346, 0.1106], ["Mo", 0.331, 0.5014, 0.0564], ["S", 0.9984, 0.1677, 0.0023], ["S", 0.9971, 0.1683, 0.1103], ["Mo", 0.4982, 0.834, 0.0567], ["S", 0.1638, 0.5008, 0.0019], ["S", 0.163, 0.5009, 0.1099], ["Mo", 0.4978, 0.3352, 0.0571], ["S", 0.1659, 0.0012, 0.0031], ["S", 0.1638, 0.0013, 0.1111], ["Mo", 0.6632, 0.6668, 0.0567], ["S", 0.3316, 0.3343, 0.0026], ["S", 0.3308, 0.3356, 0.111], ["Mo", 0.831, 0.001, 0.0562], ["S", 0.498, 0.6679, 0.0024], ["S", 0.4974, 0.6678, 0.1109], ["Mo", 0.664, 0.1678, 0.057], ["S", 0.331, 0.835, 0.0026], ["S", 0.329, 0.832, 0.1101], ["Mo", 0.8295, 0.502, 0.0567], ["S", 0.4974, 0.1683, 0.0031], ["S", 0.4978, 0.1684, 0.1113], ["Mo", 0.9974, 0.8343, 0.0566], ["S", 0.6627, 0.5006, 0.0029], ["S", 0.6637, 0.5019, 0.1111], ["Mo", 0.997, 0.3345, 0.0561], ["S", 0.6641, 0.0022, 0.0027], ["S", 0.666, 0.0012, 0.1104], ["O", 0.7132, 0.4942, 0.3314], ["O", 0.5189, 0.4413, 0.4826], ["O", 0.5463, 0.0479, 0.4084], ["B", 0.9722, 0.5586, 0.83], ["B", 0.9992, 0.0199, 0.3301], ["O", 0.271, 0.4855, 0.738], ["B", 0.2231, 0.4401, 0.6313], ["O", 0.2862, 0.7301, 0.4846], ["O", 0.3175, 0.9333, 0.5216], ["O", 0.8083, 0.8459, 0.8814], ["B", 0.5891, 0.1327, 0.3701], ["O", 0.5171, 0.5054, 0.7094], ["O", 0.2485, 0.351, 0.4218], ["B", 0.659, 0.4271, 0.29], ["O", 0.7813, 0.1457, 0.5449], ["B", 0.9818, 0.1262, 0.4726], ["O", 0.9123, 0.4514, 0.3805], ["B", 0.999, 0.6724, 0.486], ["O", 0.5707, 0.2943, 0.7938], ["O", 0.5113, 0.9463, 0.1967], ["O", 0.264, 0.6853, 0.3528], ["B", 0.8064, 0.8409, 0.2845], ["B", 0.3909, 0.9116, 0.2082], ["B", 0.2906, 0.6306, 0.4573], ["B", 0.4631, 0.1664, 0.3009], ["O", 0.9352, 0.0909, 0.3465], ["B", 0.3707, 0.8691, 0.4944], ["O", 0.1229, 0.6155, 0.286], ["B", 0.0258, 0.6017, 0.2536], ["O", 0.7935, 0.5775, 0.6824], ["B", 0.1794, 0.3678, 0.4586], ["B", 0.6469, 0.7837, 0.7565], ["O", 0.5096, 0.7496, 0.3531], ["B", 0.811, 0.0394, 0.5399], ["O", 0.0785, 0.313, 0.782], ["B", 0.2824, 0.9386, 0.2723], ["O", 0.3668, 0.5427, 0.8331], ["O", 0.2698, 0.8777, 0.2273], ["B", 0.8537, 0.3101, 0.3801], ["B", 0.1829, 0.8765, 0.5377], ["O", 0.7233, 0.2316, 0.3604], ["O", 0.1235, 0.0822, 0.6658], ["O", 0.0553, 0.9908, 0.9119], ["O", 0.0875, 0.916, 0.727], ["B", 0.5177, 0.8864, 0.7926], ["O", 0.9622, 0.6824, 0.2551], ["O", 0.031, 0.6965, 0.8432], ["O", 0.541, 0.3003, 0.2863], ["O", 0.9279, 0.2533, 0.3986], ["O", 0.945, 0.9324, 0.2928], ["O", 0.2394, 0.8521, 0.8053], ["O", 0.3388, 0.0937, 0.7914], ["B", 0.2144, 0.2203, 0.6626], ["B", 0.5626, 0.7937, 0.3096], ["O", 0.7499, 0.3564, 0.7106], ["B", 0.4626, 0.6788, 0.8443], ["O", 0.0307, 0.8458, 0.6497], ["O", 0.167, 0.3004, 0.6419], ["O", 0.7375, 0.3301, 0.5331], ["B", 0.4292, 0.2357, 0.7909], ["O", 0.7049, 0.8606, 0.3039], ["O", 0.7682, 0.7243, 0.2575], ["O", 0.7558, 0.935, 0.5724], ["B", 0.9375, 0.9286, 0.8952], ["O", 0.9421, 0.4964, 0.6596], ["O", 0.0082, 0.469, 0.8503], ["O", 0.72, 0.5348, 0.5337], ["O", 0.0825, 0.2575, 0.4853], ["O", 0.4738, 0.7773, 0.2738], ["O", 0.3723, 0.3202, 0.7882], ["B", 0.106, 0.8173, 0.8182], ["O", 0.7934, 0.2278, 0.8041], ["O", 0.9495, 0.7469, 0.3679], ["O", 0.4502, 0.7875, 0.8257], ["O", 0.1371, 0.9204, 0.4162], ["O", 0.287, 0.1576, 0.4093], ["B", 0.1316, 0.4026, 0.7436], ["O", 0.699, 0.1767, 0.4704], ["O", 0.5844, 0.6636, 0.7822], ["O", 0.1226, 0.0428, 0.3489], ["O", 0.0732, 0.0989, 0.7641], ["O", 0.069, 0.7888, 0.5117], ["B", 0.7417, 0.2167, 0.516], ["O", 0.2948, 0.5702, 0.205], ["B", 0.7945, 0.4683, 0.5227], ["O", 0.8517, 0.2152, 0.9024], ["O", 0.9921, 0.1438, 0.8375], ["O", 0.9708, 0.0786, 0.4272], ["O", 0.8892, 0.0342, 0.5039], ["O", 0.6572, 0.9422, 0.8969], ["B", 0.3329, 0.2966, 0.4118], ["B", 0.0425, 0.4663, 0.6721], ["B", 0.8276, 0.474, 0.6847], ["O", 0.8744, 0.5124, 0.7945], ["B", 0.6765, 0.8351, 0.8857], ["B", 0.0308, 0.7909, 0.4069], ["O", 0.5078, 0.5308, 0.5531], ["O", 0.9918, 0.6806, 0.4381], ["O", 0.7218, 0.7529, 0.6227], ["B", 0.8044, 0.8537, 0.5913], ["B", 0.4589, 0.5029, 0.5966], ["B", 0.0844, 0.9504, 0.6817], ["O", 0.5241, 0.4657, 0.6314], ["B", 0.0739, 0.9751, 0.7672], ["O", 0.7264, 0.4945, 0.2498], ["O", 0.7081, 0.5213, 0.4292], ["O", 0.9348, 0.8771, 0.5788], ["O", 0.7275, 0.7903, 0.719], ["O", 0.5649, 0.7046, 0.8769], ["O", 0.5089, 0.9439, 0.4818], ["O", 0.3463, 0.5162, 0.6079], ["B", 0.3824, 0.7023, 0.3743], ["O", 0.2044, 0.4965, 0.4719], ["Ti", 0.6879, 0.6546, 0.6762], ["B", 0.3542, 0.9776, 0.7942], ["O", 0.3765, 0.665, 0.4197], ["O", 0.9961, 0.5018, 0.2205], ["B", 0.0514, 0.1788, 0.7949], ["O", 0.6243, 0.8932, 0.7654], ["B", 0.0403, 0.8762, 0.6028], ["O", 0.1647, 0.9126, 0.5812], ["B", 0.4573, 0.4115, 0.6746], ["B", 0.822, 0.637, 0.2538], ["O", 0.9261, 0.5409, 0.5047], ["B", 0.5856, 0.0572, 0.4539], ["O", 0.1497, 0.5048, 0.6413], ["O", 0.3502, 0.0805, 0.2729], ["B", 0.9439, 0.1404, 0.3903], ["B", 0.5861, 0.5006, 0.5234], ["O", 0.7592, 0.5339, 0.8936], ["O", 0.4862, 0.1062, 0.3386], ["O", 0.4736, 0.3834, 0.4036], ["O", 0.0495, 0.9005, 0.8076], ["Ti", 0.4126, 0.4978, 0.7768], ["Ti", 0.8287, 0.5575, 0.381], ["Ti", 0.7433, 0.3408, 0.774], ["Ti", 0.9326, 0.277, 0.8452], ["B", 0.1772, 0.0407, 0.3911], ["O", 0.3491, 0.2788, 0.6794], ["B", 0.2115, 0.7191, 0.3154], ["O", 0.0347, 0.4056, 0.7148], ["O", 0.4791, 0.9855, 0.7841], ["O", 0.2424, 0.8564, 0.3102], ["B", 0.5686, 0.4505, 0.4381], ["H", 0.3332, 0.6048, 0.2354], ["H", 0.5216, 0.8247, 0.2453], ["H", 0.1945, 0.5245, 0.2091], ["H", 0.9208, 0.4867, 0.1999], ["H", 0.6741, 0.5311, 0.8839], ["H", 0.8262, 0.2702, 0.922], ["H", 0.7378, 0.0368, 0.9015], ["H", 0.8317, 0.6261, 0.8843]]}, "structure_after_r2scan": {"lattice_angstrom": [[11.0, 0.0, 0.0], [-5.5, 9.526, 0.0], [0.0, 0.0, 28.724]], "sites_fractional": [["Mo", 0.1795, 0.6775, 0.0675], ["S", 0.8466, 0.3463, 0.0128], ["S", 0.8483, 0.3462, 0.1211], ["Mo", 0.3484, 0.0137, 0.0687], ["S", 0.015, 0.6799, 0.0128], ["S", 0.0138, 0.679, 0.122], ["Mo", 0.1819, 0.1796, 0.0674], ["S", 0.849, 0.8458, 0.0129], ["S", 0.8487, 0.8471, 0.1216], ["Mo", 0.3484, 0.5134, 0.0671], ["S", 0.0161, 0.1795, 0.0123], ["S", 0.0149, 0.1801, 0.1213], ["Mo", 0.517, 0.8463, 0.068], ["S", 0.1817, 0.5132, 0.0124], ["S", 0.179, 0.5096, 0.1206], ["Mo", 0.5148, 0.3462, 0.0678], ["S", 0.184, 0.0132, 0.0137], ["S", 0.1806, 0.0136, 0.1225], ["Mo", 0.6815, 0.6796, 0.0673], ["S", 0.3488, 0.3462, 0.013], ["S", 0.348, 0.3471, 0.1219], ["Mo", 0.8494, 0.0137, 0.0668], ["S", 0.5156, 0.6805, 0.0129], ["S", 0.5155, 0.6788, 0.122], ["Mo", 0.6807, 0.1789, 0.0674], ["S", 0.3487, 0.8468, 0.0143], ["S", 0.3482, 0.8433, 0.1219], ["Mo", 0.8478, 0.5136, 0.0671], ["S", 0.5132, 0.1785, 0.0135], ["S", 0.5162, 0.1807, 0.1226], ["Mo", 0.016, 0.8466, 0.0675], ["S", 0.6804, 0.5125, 0.0131], ["S", 0.6819, 0.5137, 0.1219], ["Mo", 0.0145, 0.3454, 0.0664], ["S", 0.6814, 0.0127, 0.013], ["S", 0.6849, 0.0143, 0.1214], ["O", 0.682, 0.4561, 0.3262], ["O", 0.4933, 0.425, 0.4805], ["O", 0.4983, 0.0172, 0.4005], ["B", 0.9869, 0.5923, 0.8248], ["B", 0.0053, 0.9961, 0.3239], ["O", 0.2911, 0.5279, 0.735], ["B", 0.2424, 0.4739, 0.633], ["O", 0.2515, 0.6967, 0.4802], ["O", 0.2799, 0.8966, 0.5191], ["O", 0.8123, 0.8756, 0.8933], ["B", 0.5566, 0.1017, 0.3622], ["O", 0.5321, 0.5373, 0.7029], ["O", 0.2236, 0.3207, 0.4186], ["B", 0.6468, 0.3983, 0.2824], ["O", 0.7438, 0.1136, 0.5342], ["B", 0.9459, 0.0911, 0.4636], ["O", 0.8581, 0.402, 0.3813], ["B", 0.9703, 0.6338, 0.4843], ["O", 0.5849, 0.3276, 0.7919], ["O", 0.5113, 0.8958, 0.2036], ["O", 0.2764, 0.68, 0.3537], ["B", 0.8096, 0.8087, 0.2832], ["B", 0.3837, 0.8561, 0.1967], ["B", 0.264, 0.5989, 0.454], ["B", 0.4498, 0.1441, 0.2883], ["O", 0.9487, 0.0771, 0.337], ["B", 0.3324, 0.8365, 0.4897], ["O", 0.129, 0.5916, 0.289], ["B", 0.0329, 0.5747, 0.2557], ["O", 0.8027, 0.596, 0.6836], ["B", 0.1452, 0.335, 0.4527], ["B", 0.6644, 0.8228, 0.7528], ["O", 0.5136, 0.7163, 0.3572], ["B", 0.7723, 0.0065, 0.5298], ["O", 0.1021, 0.3553, 0.7797], ["B", 0.2889, 0.906, 0.2612], ["O", 0.38, 0.5855, 0.8305], ["O", 0.2661, 0.834, 0.2188], ["B", 0.8222, 0.2659, 0.3745], ["B", 0.1466, 0.8426, 0.5361], ["O", 0.6973, 0.1728, 0.354], ["O", 0.1373, 0.1085, 0.6598], ["O", 0.0631, 0.0246, 0.92], ["O", 0.0798, 0.9449, 0.7235], ["B", 0.533, 0.926, 0.7883], ["O", 0.9695, 0.656, 0.2556], ["O", 0.0442, 0.731, 0.8368], ["O", 0.5275, 0.2769, 0.272], ["O", 0.9172, 0.228, 0.3875], ["O", 0.9489, 0.9064, 0.2873], ["O", 0.252, 0.8879, 0.7983], ["O", 0.3515, 0.1309, 0.7861], ["B", 0.2259, 0.2477, 0.6639], ["B", 0.569, 0.7667, 0.3138], ["O", 0.7622, 0.3737, 0.7083], ["B", 0.4755, 0.7216, 0.8427], ["O", 0.0052, 0.8684, 0.6476], ["O", 0.1835, 0.334, 0.6447], ["O", 0.6899, 0.292, 0.5226], ["B", 0.4441, 0.2728, 0.788], ["O", 0.7104, 0.8193, 0.3082], ["O", 0.7715, 0.6935, 0.2556], ["O", 0.7165, 0.9047, 0.5634], ["B", 0.9422, 0.9582, 0.9062], ["O", 0.9507, 0.5187, 0.656], ["O", 0.0287, 0.507, 0.8451], ["O", 0.6952, 0.5073, 0.5306], ["O", 0.0428, 0.2228, 0.4775], ["O", 0.4829, 0.7673, 0.2803], ["O", 0.3909, 0.3609, 0.7873], ["B", 0.1194, 0.8533, 0.8129], ["O", 0.8092, 0.2606, 0.8043], ["O", 0.9295, 0.7083, 0.3649], ["O", 0.4674, 0.8302, 0.8222], ["O", 0.1178, 0.8814, 0.4137], ["O", 0.2555, 0.1215, 0.413], ["B", 0.1515, 0.4451, 0.7419], ["O", 0.6629, 0.1427, 0.4598], ["O", 0.5991, 0.7001, 0.7772], ["O", 0.1214, 0.0092, 0.3455], ["O", 0.084, 0.1366, 0.7615], ["O", 0.0309, 0.7452, 0.5132], ["B", 0.7021, 0.183, 0.5056], ["O", 0.3113, 0.5813, 0.2092], ["B", 0.7603, 0.4334, 0.5175], ["O", 0.8708, 0.2601, 0.9037], ["O", 0.0147, 0.1886, 0.8363], ["O", 0.9426, 0.0445, 0.4186], ["O", 0.8493, 0.9983, 0.4941], ["O", 0.6673, 0.9842, 0.8954], ["B", 0.3055, 0.2616, 0.4117], ["B", 0.058, 0.5007, 0.6704], ["B", 0.8377, 0.4929, 0.6829], ["O", 0.8864, 0.5416, 0.7899], ["B", 0.685, 0.8736, 0.8885], ["B", 0.0097, 0.7519, 0.4041], ["O", 0.4967, 0.5279, 0.5505], ["O", 0.9685, 0.6449, 0.4366], ["O", 0.7002, 0.7438, 0.6202], ["B", 0.7746, 0.8375, 0.5857], ["B", 0.463, 0.51, 0.596], ["B", 0.0777, 0.9772, 0.6779], ["O", 0.5134, 0.4494, 0.6267], ["B", 0.08, 0.0105, 0.7643], ["O", 0.7365, 0.4677, 0.2464], ["O", 0.6793, 0.5051, 0.4257], ["O", 0.9069, 0.866, 0.5737], ["O", 0.7519, 0.8318, 0.717], ["O", 0.575, 0.7459, 0.8756], ["O", 0.4676, 0.9171, 0.4747], ["O", 0.3682, 0.5477, 0.6114], ["B", 0.3851, 0.6791, 0.376], ["O", 0.1676, 0.4635, 0.4654], ["Ti", 0.7075, 0.6851, 0.6784], ["B", 0.3669, 0.0147, 0.7882], ["O", 0.3656, 0.6351, 0.4213], ["O", 0.0033, 0.4699, 0.2247], ["B", 0.0701, 0.221, 0.793], ["O", 0.639, 0.9308, 0.7609], ["B", 0.0139, 0.8738, 0.5996], ["O", 0.1325, 0.8915, 0.5785], ["B", 0.4657, 0.4284, 0.6725], ["B", 0.8297, 0.6098, 0.252], ["O", 0.8939, 0.5001, 0.5014], ["B", 0.5431, 0.0255, 0.4451], ["O", 0.1669, 0.5386, 0.6405], ["O", 0.3516, 0.0486, 0.2583], ["B", 0.9356, 0.1157, 0.3805], ["B", 0.565, 0.4854, 0.5208], ["O", 0.7905, 0.5248, 0.8944], ["O", 0.4639, 0.1011, 0.3313], ["O", 0.4463, 0.3455, 0.4034], ["O", 0.0653, 0.9401, 0.8049], ["Ti", 0.4266, 0.5372, 0.7756], ["Ti", 0.7925, 0.5219, 0.3771], ["Ti", 0.756, 0.3675, 0.772], ["Ti", 0.9487, 0.3149, 0.8461], ["B", 0.1622, 0.0047, 0.3898], ["O", 0.3544, 0.3022, 0.6853], ["B", 0.2246, 0.7044, 0.3139], ["O", 0.0529, 0.4503, 0.7145], ["O", 0.4931, 0.0237, 0.7787], ["O", 0.2588, 0.8389, 0.3026], ["B", 0.541, 0.4272, 0.4362], ["H", 0.3559, 0.6116, 0.2393], ["H", 0.5208, 0.8221, 0.2509], ["H", 0.2127, 0.5207, 0.2158], ["H", 0.9276, 0.449, 0.2034], ["H", 0.6954, 0.506, 0.8914], ["H", 0.8507, 0.3179, 0.9241], ["H", 0.7471, 0.0758, 0.9034], ["H", 0.8455, 0.6258, 0.8952]]}, "definitions": "The barrier for holes is the channel's valence edge less the insulator's, and that for electrons is the insulator's conduction edge less the channel's. By our own rule, the glass's valence edge passes over one filled level for every 20 anions, which in oxides usually puts it 0.2 to 0.7 eV under the highest, and with nitrogen can put it further. Its conduction edge passes over up to as many empty levels that are spread over fewer than ten atoms.", "run_times": ["r²SCAN and HSE06 on the channel in our DFT code, 2 runs (3 to 12 atoms): 8 to 30 s each on 16 vCPUs (AMD EPYC, Intel Xeon).", "melt, quench and vibrations of the glass with PET-MAD, 6 runs (130 atoms): 2,050 to 2,421 s each on 4 vCPUs (Intel Xeon).", "r²SCAN relaxation of the glass in our DFT code, 6 runs (130 atoms): 234 to 874 s each on 16 vCPUs (AMD EPYC).", "levels of the glass in our DFT code, once with HSE06 and twice with dielectric-dependent PBE0, 6 runs (130 atoms): 256 to 439 s each on 16 vCPUs (AMD EPYC).", "melt and quench of the film with PET-MAD, 16 runs (152 atoms): 2,511 to 3,055 s each on 4 vCPUs (AMD EPYC).", "relaxation of the sheet on the film with PET-MAD and D3, 16 runs (188 atoms): 616 to 870 s each on 4 vCPUs (AMD EPYC).", "r²SCAN+rVV10 relaxation of the stack in our DFT code, 16 runs (188 atoms): 75 to 127 s each on 16 vCPUs (AMD EPYC, Intel Xeon)."]}